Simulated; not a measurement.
{"formula": "AgAuZnGa", "space_group": "F-43m", "property": "plasma frequency and Fermi velocity", "method": {"name": "r²SCAN", "program": "The DFT code and BoltzTraP2 26.3.1", "known_error": "In our tests on 28 metals, its plasma frequencies missed the measured ones by 13% in the median and were mostly too high, most of all in the magnets Fe and FeSn, at 1.7 and 2.6 times the measured."}, "notes": ["BoltzTraP2 interpolated the bands from 120 irreducible k-points. The sums over the Fermi surface are at 300 K, without spin–orbit coupling. The plasma frequency is Drude's, unscreened. All electrons are taken to have one mean free path λ, which isn't calculated. Correlations that make electrons heavier are left out."], "values": {"plasma_frequency_eV": 7.73, "rms_fermi_velocity_1e5_m_per_s": 14.0, "resistivity_times_mean_free_path_1e-16_ohm_m2": 11.6}, "structure": {"cell": {"a": 6.365}, "sites": [["Ag", "4a", 0, 0, 0], ["Au", "4b", 0.5, 0.5, 0.5], ["Zn", "4c", 0.25, 0.25, 0.25], ["Ga", "4d", 0.75, 0.75, 0.75]], "relaxed_in": "r²SCAN", "starting_structure": "a calculated one from the Alexandria database"}, "ground_state": {"method": "r²SCAN", "program": "dft", "energy_above_hull_meV_per_atom": 96, "magnetic_order": "none"}, "notes_on_the_results": {"notes": ["On their own k-mesh, these sums have 0.19 states per eV and atom at the Fermi level."]}, "run_times": {"this_property": ["r²SCAN single point with band energies, 3 runs (4 atoms, 9×9×9 k-mesh): from 7 s (bands at 47 k-points) to 31 s (bands at 320 k-points) on 4 vCPUs, summing to 48 s.", "BoltzTraP2, band interpolation and Boltzmann transport, 2 runs (4 atoms, 4 bands): 7 s (120 irreducible k-points) and 8 s (47 irreducible k-points) on 4 vCPUs (Intel Xeon).", "Together these used 4.2 vCPU-minutes."]}}